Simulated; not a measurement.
{"formula": "C5H5N9", "space_group": "P-1", "property": "relaxed structure and formation energy", "method": {"name": "r²SCAN+rVV10", "program": "dft", "known_error": "On molecular and organic crystals with hydrogen in our tests, none with a Hubbard U, it put 14 formation energies 0.1 eV per atom below their measured enthalpies, and made volumes 5% too small, on average. Its competing phases and elements may have used any of our builds. Put on one zero, their energies agreed within 0.13 meV per atom in nine of ten, but about one magnetic run in fifty ended in another state."}, "notes": ["The hull is built from a list of measured and predicted phases of these elements, in the same method. Most of those were relaxed by a learned potential and then loosely by DFT, which in a few left the potential's cell as it was.", "The formation energy leaves out zero-point energy, which matters with so much hydrogen, and in our tests those of compounds rich in N–H bonds lay 0.06 to 0.19 eV per atom below their measured enthalpies.", "The cohesive energy is relative to free atoms, and not to free molecules.", "An organic compound can lie far above the hull and still keep, since its bonds change only over high barriers.", "The groups are judged by their atoms' distances, and leave out bonds to metals.", "A label such as C1 counts that element's sites, in the structure's order.", "The formation energy is relative to graphite, H₂ molecules and N₂ molecules.", "In a crystal of molecules, the gap in r²SCAN+rVV10 was typically 35 to 45% narrower than by G₀W₀ in our tests."], "caution": "Some of these results are doubtful; see the notes after them.", "structure": {"cell": {"a": 6.595, "b": 7.497, "c": 9.767, "alpha": 74.92, "beta": 117.09, "gamma": 119.49}, "sites": [["C", "2i", 0.0177, 0.0935, 0.1768], ["C", "2i", 0.0748, 0.7584, 0.8547], ["C", "2i", 0.2781, 0.1597, 0.262], ["C", "2i", 0.392, 0.0147, 0.2992], ["C", "2i", 0.4205, 0.3633, 0.3098], ["H", "2i", 0.0801, 0.2012, 0.8565], ["H", "2i", 0.3306, 0.1314, 0.9361], ["H", "2i", 0.3097, 0.8807, 0.3679], ["H", "2i", 0.3548, 0.9566, 0.1944], ["H", "2i", 0.4044, 0.9128, 0.6374], ["N", "2i", 0.0395, 0.4558, 0.8435], ["N", "2i", 0.0704, 0.2334, 0.519], ["N", "2i", 0.0895, 0.431, 0.2005], ["N", "2i", 0.1429, 0.0943, 0.8753], ["N", "2i", 0.2006, 0.3927, 0.5633], ["N", "2i", 0.2732, 0.5755, 0.9233], ["N", "2i", 0.3033, 0.7617, 0.9333], ["N", "2i", 0.3189, 0.5716, 0.6034], ["N", "2i", 0.3364, 0.5029, 0.2835]], "relaxed_in": "r²SCAN+rVV10", "before_relaxation": {"source": "a measured one from the Crystallography Open Database", "space_group": "P-1", "cell": {"a": 5.733, "b": 7.607, "c": 10.45, "alpha": 96.97, "beta": 104.85, "gamma": 109.68}, "sites": [["C", "2i", 0.028, 0.1069, 0.175], ["C", "2i", 0.072, 0.7508, 0.8608], ["C", "2i", 0.2821, 0.1727, 0.2581], ["C", "2i", 0.4086, 0.0365, 0.3019], ["C", "2i", 0.4222, 0.3754, 0.3024], ["H", "2i", 0.0783, 0.1669, 0.8558], ["H", "2i", 0.29, 0.1074, 0.9269], ["H", "2i", 0.3269, 0.969, 0.3607], ["H", "2i", 0.3887, 0.9462, 0.2233], ["H", "2i", 0.4089, 0.8928, 0.6503], ["N", "2i", 0.0456, 0.4551, 0.8525], ["N", "2i", 0.0781, 0.228, 0.5407], ["N", "2i", 0.0869, 0.4357, 0.1921], ["N", "2i", 0.1327, 0.078, 0.8753], ["N", "2i", 0.203, 0.3842, 0.5791], ["N", "2i", 0.2778, 0.5751, 0.9294], ["N", "2i", 0.2999, 0.7598, 0.9378], ["N", "2i", 0.3171, 0.5635, 0.6138], ["N", "2i", 0.3352, 0.5104, 0.2741]]}}, "values": {"formation_energy_eV_per_atom": 0.196, "energy_above_hull_meV_per_atom": 358, "cohesive_energy_eV_per_atom": 4.72, "band_gap_eV": 3.01, "gap_is_direct": false, "least_direct_gap_eV": 3.04, "density_g_per_cm3": 1.7, "volume_Å3_per_atom": 9.84, "magnetic_order": "none", "covalent_groups_of_non_metals_per_formula_unit": {"C5H5N9": 1}, "dimensions_of_bonding": 0, "is_polar": false, "nearest_neighbours_Å": {"H–N": 1.01, "C–H": 1.09, "N–N": 1.13, "C–N": 1.33, "C–C": 1.4}, "neighbours": {"C1": "1 N at 1.33 Å and 2 C at 1.40 and 1.42 Å", "C2 and C5": "2 N at 1.33 to 1.40 Å and 1 C at 1.41 to 1.42 Å", "C3": "3 C (1 at 1.40, 1 at 1.41 and 1 at 1.49 Å)", "C4": "3 H at 1.09 Å and 1 C at 1.49 Å", "H1": "1 N at 1.01 Å, facing 1 N at 2.02 Å (N–H···N 167°)", "H2": "1 N at 1.02 Å, facing 1 N at 1.98 Å (N–H···N 171°)", "H3, H4 and H5": "1 C at 1.09 Å", "N1 and N6": "2 N at 1.30 to 1.35 Å (106 to 112° apart)", "N2": "1 N at 1.13 Å", "N3": "2 N at 1.33 and 1.35 Å and 1 C at 1.35 Å", "N4": "2 H at 1.01 and 1.02 Å (119° apart) and 1 C at 1.33 Å", "N5": "2 N at 1.13 and 1.24 Å (173° apart)", "N7, N8 and N9": "1 N at 1.24 to 1.33 Å and 1 C at 1.33 to 1.40 Å (N–N–C 106 to 115°)"}, "lowest_mixture_of_other_formulas": [{"formula": "C3H6N6", "space_group": "P2_1/c", "share_of_atoms": 0.658, "formation_energy_eV_per_atom": -0.23}, {"formula": "N2", "space_group": "P4_2/mnm", "share_of_atoms": 0.21, "formation_energy_eV_per_atom": -0.047, "structure_is_from": "the Materials Project"}, {"formula": "C", "share_of_atoms": 0.132}], "energy_above_that_mixture_meV_per_atom": 358}, "measured": ["The calculation began from the structure of COD 7150360 (Allan et al., Organic & biomolecular chemistry, 2004, doi:10.1039/b316190k).", "Measured: volume 10.63 Å³/atom (293 K, diffraction)."], "notes_on_the_results": {"notes": ["DFT reaches this structure both by itself and after a learned potential has taken the relaxation's first steps. No distortion of lower symmetry was looked for, except any that an order of spins or orbitals brings, so the crystal may be unstable against one.", "The crystal's relaxation moved far from the starting structure.", "Its volume ends 7% smaller and its cell's a ends 15% longer than in the measured structure from which it began. The calculation leaves out thermal and zero-point expansion.", "The strongest bonds, judged by their lengths, form separate C₅H₅N₉ groups, and the shortest contact between those is H–N at 1.98 Å. Between atoms other than H it is N–N at 2.99 Å.", "No moments survive from a start with parallel spins.", "The band gap is indirect, from a point near k = (−0.02, 0.22, 0.13) to Γ. At their nearest, the two edges' k-points lie 0.22 Å⁻¹ apart. The least direct gap lies at a point near k = (−0.09, 0.13, 0.3). Here k is in the reciprocal axes of the conventional cell."]}, "run_times": {"relaxation_and_ground_state": ["The learned potential PET-MAD, first guess at the structure, which DFT may not use (38 atoms): 42 s on 4 vCPUs (AMD EPYC).", "r²SCAN+rVV10 single point, 2 runs (38 atoms, 24 k-points, spin-polarised): 6 to 9 s each on 16 vCPUs.", "r²SCAN+rVV10 relaxation, 5 runs (38 atoms): from 10 s (18 k-points, 2 steps) to 51 s (24 k-points, 22 steps) on 16 vCPUs, summing to 1.9 min.", "r²SCAN+rVV10 single point with band energies, 3 runs (38 atoms, 36 k-points): from 8 s (bands at 15 k-points) to 19 s (bands at 117 k-points) on 16 vCPUs (Intel Xeon), summing to 36 s.", "Together these used 46 vCPU-minutes."]}}